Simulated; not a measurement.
{"formula": "C14H10N2O5", "space_group": "P2_1", "property": "Bader charges", "method": {"name": "r²SCAN+rVV10, with Bader's analysis of the density", "program": "our DFT code", "known_error": "In our tests on over 100 crystals, our DFT code's and VASP's mean charges of an element differed by 0.01 e in the median, and by about 0.3 e at most, in perchlorates, where our DFT code's match a calculation with all the electrons."}, "notes": ["Sites are numbered by element in the order of the structure's list, and are given only where an element's atoms differ by 0.05 e or more.", "A Bader charge is not an oxidation state: in a salt it's usually smaller, and in an alloy it also counts how the atoms share the space.", "Our own script averages the atoms' charges, and gives any maximum of the density on a bond between two like atoms of a non-metal or metalloid to those atoms.", "The remaining notes are on the crystal's structure and ground state.", "In a crystal of molecules, the gap in r²SCAN+rVV10 was typically 35 to 45% narrower than by G₀W₀ in our tests."], "values": {"mean_charges_e": {"C": 0.27, "H": 0.19, "O": -0.94, "N": -0.48}, "charges_of_unlike_sites_e": {"C1": -0.02, "C2": -0.03, "C3": 0.42, "C4": 0.0, "C5": 1.55, "C6": -0.01, "C7": 0.03, "C8": 0.01, "C9": -0.02, "C10": 0.2, "C11": -0.01, "C12": -0.02, "C13": -0.03, "C14": 1.66, "H1": 0.11, "H2": 0.09, "H3": 0.15, "H4": 0.11, "H5": 0.08, "H6": 0.08, "H7": 0.1, "H8": 0.5, "H9": 0.07, "H10": 0.67, "O1": -1.25, "O2": -1.22, "O3": -0.48, "O4": -0.5, "O5": -1.26, "N1": -1.33, "N2": 0.37}, "mean_basin_volumes_Å3": {"C": 9.7, "H": 5.4, "O": 16.5, "N": 9.9}}, "structure": {"cell": {"a": 3.895, "b": 11.963, "c": 12.583, "beta": 92.7}, "sites": [["C", "2a", -0.0016, 0, 0.2509], ["C", "2a", 0.0326, 0.1128, 0.4106], ["C", "2a", 0.0546, 0.0633, 0.7052], ["C", "2a", 0.0376, 0.939, 0.8571], ["C", "2a", 0.0408, 0.6373, 0.476], ["C", "2a", 0.0732, 0.5142, 0.6422], ["C", "2a", 0.0804, 0.6495, 0.235], ["C", "2a", 0.1123, 0.5222, 0.0836], ["C", "2a", 0.1179, 0.9588, 0.7525], ["C", "2a", 0.1635, 0.626, 0.1312], ["C", "2a", 0.1746, 0.0814, 0.1973], ["C", "2a", 0.1973, 0.1962, 0.3549], ["C", "2a", 0.2707, 0.18, 0.249], ["C", "2a", 0.2797, 0.4289, 0.5888], ["H", "2a", 0.0877, 0.4247, 0.7898], ["H", "2a", 0.0893, 0.8578, 0.8924], ["H", "2a", 0.1164, 0.7325, 0.2667], ["H", "2a", 0.1877, 0.5075, 0.0032], ["H", "2a", 0.2267, 0.8928, 0.7053], ["H", "2a", 0.2377, 0.0687, 0.1154], ["H", "2a", 0.2752, 0.2723, 0.3962], ["H", "2a", 0.2882, 0.0153, 0.5688], ["H", "2a", 0.4064, 0.2438, 0.2065], ["H", "2a", 0.4934, 0.79, 0.3908], ["O", "2a", 0.2405, 0.7136, 0.4567], ["O", "2a", 0.3548, 0.3407, 0.6486], ["O", "2a", 0.3218, 0.8106, 0.1073], ["O", "2a", 0.4167, 0.6931, 0.9815], ["O", "2a", 0.3791, 0.4388, 0.4982], ["N", "2a", 0.1329, 0.0753, 0.5985], ["N", "2a", 0.3109, 0.7163, 0.0693]], "relaxed_in": "r²SCAN+rVV10", "starting_structure": "a measured one from the Crystallography Open Database"}, "ground_state": {"method": "r²SCAN+rVV10", "program": "our DFT code", "energy_above_hull_meV_per_atom": 314, "magnetic_order": "none"}, "notes_on_the_results": {"notes": ["The remaining notes are on the crystal's structure and ground state.", "Its volume ends 6% smaller than in the measured structure from which it began. The calculation leaves out thermal and zero-point expansion."]}, "run_times": {"this_property": ["Our DFT code, r²SCAN+rVV10 single point with Bader charges (62 atoms, 84 k-points): 54 s on 16 vCPUs (Intel Xeon)."]}}